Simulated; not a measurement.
{"material": "amorphous Sb₃₈Ge₂₅Te₃₇", "nominal_atomic_percent": {"Ge": 25.0, "Sb": 38.0, "Te": 37.0}, "how_its_cells_were_made": "A learned potential (a NEP) cooled 6 melts of about 100 atoms (starting temperature 1200 K) at 0.7 K/ps, under 0.3 GPa, and another, PET-MAD, annealed them. VASP, in r²SCAN+rVV10 without spin, then relaxed each glass's atoms and volume at 0 K. The melts were cooled under a load, which was chosen to bring six trial glasses near their measured densities. So fast a quench leaves more disorder than a real glass has, and the composition may really crystallise or unmix.", "cell": "Number 2 of 6. One cell's values scatter about the glass's.", "atoms_in_the_cell": {"Ge": 25, "Sb": 38, "Te": 37}, "structure": {"method": "A learned potential's quench, last relaxed in r²SCAN+rVV10 by our DFT code.", "cubic_cell_side_angstrom": 14.789, "positions_angstrom": {"Ge": [[1.38, 13.67, 7.46], [7.2, 12.71, 14.21], [0.67, 11.95, 3.16], [9.87, 12.36, 10.78], [8.23, 1.13, 7.86], [3.41, 4.56, 8.23], [14.21, 6.26, 2.34], [13.05, 5.19, 4.25], [7.82, 13.99, 1.52], [9.0, 7.49, 5.06], [12.67, 14.51, 5.3], [4.53, 10.27, 3.16], [14.62, 11.0, 5.26], [5.21, 14.02, 2.77], [11.14, 6.59, 7.61], [7.56, 12.12, 11.69], [2.25, 1.19, 6.94], [6.71, 10.48, 0.38], [10.65, 5.58, 4.78], [1.49, 13.01, 9.88], [10.5, 12.99, 8.41], [13.97, 12.9, 6.64], [3.18, 12.39, 3.52], [10.54, 0.63, 8.55], [3.3, 2.41, 0.64]], "Sb": [[3.51, 4.41, 11.86], [8.7, 9.58, 8.96], [12.99, 13.96, 0.98], [13.77, 12.83, 10.89], [8.51, 7.92, 2.41], [1.62, 9.85, 6.81], [0.37, 3.9, 1.5], [2.11, 7.46, 5.23], [9.01, 12.26, 6.17], [4.82, 7.95, 4.47], [0.64, 10.03, 12.13], [13.42, 8.75, 4.64], [13.44, 6.28, 12.6], [0.88, 8.44, 2.79], [12.74, 11.53, 8.52], [5.53, 4.72, 9.81], [5.32, 3.31, 13.78], [14.08, 5.35, 9.87], [7.07, 1.22, 12.81], [8.44, 8.65, 14.21], [5.92, 6.54, 2.08], [11.29, 12.32, 4.38], [14.43, 3.66, 13.47], [10.07, 3.01, 5.2], [6.82, 7.01, 6.59], [1.7, 2.92, 4.82], [2.89, 14.56, 11.6], [9.67, 4.17, 13.89], [5.91, 0.84, 9.22], [12.23, 2.11, 6.97], [4.72, 7.56, 9.93], [11.68, 9.73, 2.61], [11.31, 1.58, 10.95], [13.81, 11.13, 1.16], [4.1, 12.08, 12.48], [4.24, 7.03, 12.78], [9.86, 5.4, 2.14], [1.86, 11.69, 14.24]], "Te": [[12.06, 2.38, 14.12], [10.49, 9.23, 6.46], [10.74, 14.07, 12.56], [2.78, 10.57, 10.3], [10.31, 10.75, 14.13], [6.08, 12.78, 9.56], [10.61, 6.31, 12.29], [7.01, 5.63, 13.83], [14.6, 14.56, 3.33], [14.61, 4.62, 6.27], [4.29, 1.75, 3.03], [11.16, 10.13, 11.53], [4.27, 9.51, 0.61], [2.96, 5.09, 0.99], [11.6, 4.16, 9.13], [3.33, 12.1, 6.25], [12.22, 7.27, 0.93], [0.86, 14.33, 13.56], [4.8, 0.64, 6.65], [8.15, 3.64, 7.29], [7.1, 10.98, 2.97], [10.47, 14.14, 2.39], [6.41, 9.7, 7.27], [3.99, 4.36, 5.69], [12.4, 3.03, 2.91], [8.22, 1.67, 0.55], [8.75, 6.8, 9.06], [14.04, 0.6, 9.83], [8.02, 0.0, 5.46], [7.01, 9.54, 11.65], [1.46, 7.61, 13.33], [8.65, 2.98, 11.3], [7.29, 4.47, 3.38], [4.85, 13.94, 0.04], [2.18, 6.8, 8.86], [1.88, 2.6, 9.08], [13.09, 7.85, 8.97]]}}, "density": {"method": "The volume that VASP's r²SCAN+rVV10 gave after the learned potential's quench.", "known_error": "It was about 4% under the measured density in 32 chalcogenide glasses and films.", "g_per_cm3": 5.73}, "thermal_conductivity": {"method": "Calculated by the harmonic theory of Allen and Feldman, in r²SCAN+rVV10 without spin, by our plane-wave PAW DFT code. That relaxed the cell's atoms again at its volume, to 0.003 eV/Å, and found its force constants by perturbation theory, at 300 eV and Γ. They were interpolated to 4×4×4 wavevectors. The long-ranged forces of the Born charges are left out in this cell, where the filled and empty levels at that k-point, which may be a defect's, lie within 0.5 eV, and the levels there are smeared by 0.05 eV. A mode's diffusivity sums its couplings to the others by the heat flux, and we gave that sum's delta function a Gaussian's standard deviation of 0.3 meV, which is four spacings of the lower half of the modes. The modes have Bose–Einstein statistics, and the structure is frozen at every temperature. Anharmonicity, the long free paths of sound waves, any electrons' heat and a film's interfaces are left out.", "known_error": "It usually reads low, and it failed its check on changes. For about 35 chalcogenide glasses and films at room temperature, it gave a median of about 0.75 of the measured value, and 0.6 to 1.15 for eight in ten. Most bulk selenides read about 0.7, as did Ge₂Sb₂Te₅, the best-measured film, while one laboratory's films and two Te-rich glasses mostly read high. It followed the changes among bulk Ge–Ga–Se glasses, but among like tellurides it did worse than assuming none. Other temperatures are unchecked, and many such glasses soften or crystallise below 600 K.", "at_300_k_w_per_m_k": 0.146, "along_x_y_and_z_at_300_k_w_per_m_k": [0.148, 0.144, 0.146], "by_temperature_w_per_m_k": {"100 K": 0.137, "150 K": 0.142, "200 K": 0.145, "250 K": 0.146, "300 K": 0.146, "400 K": 0.147, "500 K": 0.147, "600 K": 0.147}}, "run_times": ["r²SCAN+rVV10 relaxation, perturbation theory and Allen–Feldman sums in our DFT code (100 atoms): 2,467 s on 16 vCPUs (AMD EPYC)."]}